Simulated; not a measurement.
{"series": "Core levels after adsorption of the hydrides of group 15 on amorphous Al₂O₃ with 7.2 F per nm²", "what_changes": "the element", "about": "These values are gathered from the members' own records, and the series may have further members that aren't given here. A pair of members is compared in the methods that have both. The methods disagree on it if two put it in opposite orders, each by more than any stated margin, and it's otherwise too close to tell if one is within that margin. Signs are counted likewise. A percentage is null where the mean size is within the margin. Agreement between methods doesn't show that they're right.", "quantities": [{"quantity": "shift of the named atom's line from the free molecule's, in eV", "methods_and_checks": ["Plane-wave PAW DFT in VASP 6.6.1, as the difference of total energies with and without a core hole, corrected on a surface for the hole's periodic images. Each functional takes the same structure, which r²SCAN+rVV10 in our DFT code relaxed, mostly from a learned potential's proposal. Each element's binding energies are tied to one measured line, so the functionals' agreement on their size shows little, and it's their changes between members that test them. The runs have a frozen core, and on our test molecules r²SCAN's 2p shifts of Al, Si, P and S were on average 6 to 7% larger than all-electron PySCF's, by up to 0.6 eV, and some metals' were off by as large a share or more. A small shift whose initial- and final-state parts nearly cancel can be off by a larger one. A member with unlike atoms of an element gives the sort that its note names. Unless the quantity names an element, that atom can be of another element from one member to the next, as the one that binds comes first. Outside metals each face has its own zero, its vacuum level, so a change of binding energy between faces includes that of their potentials, and spectra wouldn't show it as it stands. Members can differ in their site and coverage, and their own records have the known errors."], "members": [{"member": "NH3", "note": "1s of N in NH3, bonded to 3 H, and to Al of the surface; counted from free NH3's N bonded to 3 H; its sort is unchecked against measurements", "r²SCAN": 2.33, "HSE06": 2.41, "PBEsol": 2.23}, {"member": "PH3", "note": "2p3/2 of P in PH3, bonded to 3 H, and to Al of the surface; counted from free PH3's P bonded to 3 H; its sort is unchecked against measurements", "r²SCAN": 1.37, "HSE06": 1.42, "PBEsol": 1.28}, {"member": "AsH3", "note": "3d5/2 of As in AsH3, bonded to 3 H, and to Al of the surface; counted from free AsH3's As bonded to 3 H; its sort is unchecked against measurements", "r²SCAN": 1.14, "HSE06": 1.19, "PBEsol": 1.07}], "agreement": {"margin": 0.1, "all methods": {"on_each_member's_sign": {"agree": 3, "disagree": 0}, "on_each_pair's_order": {"agree": 3, "disagree": 0}}, "HSE06 against r²SCAN": {"on_each_member's_sign": {"agree": 3, "disagree": 0}, "on_each_pair's_order": {"agree": 3, "disagree": 0}, "mean_difference": 0.06, "mean_absolute_difference_as_percent_of_the_mean_size": 3.7, "mean_absolute_difference_in_changes_between_members_as_percent_of_their_mean_size": 2.5}, "PBEsol against r²SCAN": {"on_each_member's_sign": {"agree": 3, "disagree": 0}, "on_each_pair's_order": {"agree": 3, "disagree": 0}, "mean_difference": -0.0867, "mean_absolute_difference_as_percent_of_the_mean_size": 5.4, "mean_absolute_difference_in_changes_between_members_as_percent_of_their_mean_size": 2.5}}}, {"quantity": "shift from the substrate's own line, of a surface atom that the species has changed, in eV", "methods_and_checks": ["Plane-wave PAW DFT in VASP 6.6.1, as the difference of total energies with and without a core hole, corrected on a surface for the hole's periodic images. Each functional takes the same structure, which r²SCAN+rVV10 in our DFT code relaxed, mostly from a learned potential's proposal. Each element's binding energies are tied to one measured line, so the functionals' agreement on their size shows little, and it's their changes between members that test them. The runs have a frozen core, and on our test molecules r²SCAN's 2p shifts of Al, Si, P and S were on average 6 to 7% larger than all-electron PySCF's, by up to 0.6 eV, and some metals' were off by as large a share or more. A small shift whose initial- and final-state parts nearly cancel can be off by a larger one. A member with unlike atoms of an element gives the sort that its note names. Unless the quantity names an element, that atom can be of another element from one member to the next, as the one that binds comes first. Outside metals each face has its own zero, its vacuum level, so a change of binding energy between faces includes that of their potentials, and spectra wouldn't show it as it stands. Members can differ in their site and coverage, and their own records have the known errors."], "members": [{"member": "NH3", "note": "2p3/2 of surface Al bonded to F and 4 O, and to N of the species; its sort is unchecked against measurements", "r²SCAN": 0.55, "HSE06": 0.52, "PBEsol": 0.49}, {"member": "PH3", "note": "2p3/2 of surface Al bonded to F and 4 O, and to P of the species; its sort is unchecked against measurements", "r²SCAN": 0.54, "HSE06": 0.52, "PBEsol": 0.49}, {"member": "AsH3", "note": "2p3/2 of surface Al bonded to F and 4 O, and to As of the species; its sort is unchecked against measurements", "r²SCAN": 0.55, "HSE06": 0.52, "PBEsol": 0.49}], "agreement": {"margin": 0.1, "all methods": {"on_each_member's_sign": {"agree": 3, "disagree": 0}, "on_each_pair's_order": {"agree": 0, "disagree": 0, "too_close_to_tell": 3}}, "HSE06 against r²SCAN": {"on_each_member's_sign": {"agree": 3, "disagree": 0}, "on_each_pair's_order": {"agree": 0, "disagree": 0, "too_close_to_tell": 3}, "mean_difference": -0.0267, "mean_absolute_difference_as_percent_of_the_mean_size": 4.9, "mean_absolute_difference_in_changes_between_members_as_percent_of_their_mean_size": null}, "PBEsol against r²SCAN": {"on_each_member's_sign": {"agree": 3, "disagree": 0}, "on_each_pair's_order": {"agree": 0, "disagree": 0, "too_close_to_tell": 3}, "mean_difference": -0.0567, "mean_absolute_difference_as_percent_of_the_mean_size": 10.4, "mean_absolute_difference_in_changes_between_members_as_percent_of_their_mean_size": null}}}]}